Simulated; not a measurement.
{"material": "Ni(001) on LiF(110) (rock salt structure)", "family": "metal films on oxides and halides", "design": {"metal": "Ni(001)", "substrate": "LiF(110)"}, "interface": "Ni(001) on LiF(110) (rock salt structure)", "metal_structure": "fcc", "model": "A clean film on a clean face, at 0 K. It is strained to a common cell with at least six of its atoms to a layer, and never to a smaller one or a multiple of that, even where the two lattices match, so it usually meets the face at many different sites. The work of adhesion is the work to part them, or twice the metal's surface energy if that is less. The contact angle follows from it by the Young–Dupré equation.", "method": "r²SCAN+rVV10 with PAW at 450 eV, in the DFT code. The learned potential PET-MAD searched for the face's reconstruction and the film's placing, and DFT relaxed the lowest that it found, with the ceramic's lower half held and the film's outer layers rigid. There is no dipole correction. Each material's crystal and surface energy, and an insulator's band edges, were calculated once beforehand, and aren't among this design's timed runs.", "check_against_measurements": {"summary": "The work of adhesion was compared with published wetting, mostly read at second hand (Harding 1970, Ogino 1973, Li 1992, Gladkikh 2015, and others). Nearly all is of liquid drops, whose works were divided by 0.78, the median ratio of the liquids' measured tensions to the calculated surface energies. On 46 pairs, changes were 0.73 J/m² off, against 0.84 for predicting none, but changes of substrate alone were no better than predicting none, and Fe, Co and Ni on silica came out about 1 J/m² too low. So the least change is supported only for a change of metal. A single contact angle, fitted to all pairs, does better, at 0.60. Pairs that reacted in the laboratory were left out, though some are allowed here, such as Ti on MgO. The angle was not scored, and the height and the barrier are unchecked. Three pairs that were found later, on Y₂O₃ and BaTiO₃, were missed by 0.4 to 0.6 J/m², and leave those figures nearly as they are. Only 16 of the listed crystals were compared, so the rest are unchecked, as are films of Sb, Bi and compounds.", "properties": {"work of adhesion": {"bar": "missed, with an error in a change of 0.73 J/m² where at most 0.45 was allowed, and 73% of signs right where 80% were needed", "least_change_taken_as_resolved": "0.8 J/m²"}}, "failed": {"a work of adhesion's change between two substrates": "an error in a change of 0.68 J/m², against a bar of 0.45 and 0.60 for predicting no change"}}, "warnings": ["The pair was screened for reactions by a potential with no spin, which can miss this metal's."], "work_of_adhesion_J_per_m2": 0.74, "work_to_part_J_per_m2": 0.74, "work_to_part_before_sides_relax_J_per_m2": 0.96, "work_to_part_by_PET_MAD_J_per_m2": 0.49, "given_back_as_sides_relax_J_per_m2": {"film": 0.17, "ceramic": 0.05}, "contact_angle_degrees": 138, "metal_surface_energy_J_per_m2": 2.91, "ceramic_surface_energy_mean_of_both_faces_J_per_m2": 1.05, "first_layer_above_highest_ceramic_atom_angstrom": 2.19, "first_layer_to_nearest_ceramic_atom": {"Ni–F": {"least_angstrom": 2.12, "mean_angstrom": 2.59, "film_atoms": 11, "film_atoms_near_the_least": 6, "near_means_within_angstrom": 0.35}, "Ni–Li": {"least_angstrom": 2.49, "mean_angstrom": 2.68, "film_atoms": 11, "film_atoms_near_the_least": 9, "near_means_within_angstrom": 0.35}}, "in_the_top_angstrom_of_a_cell_of_the_bare_face": "1 F and 1 Li", "area_angstrom2": 67.0, "film_principal_strains": [0.0368, -0.0225], "angle_as_laid_between_film_shortest_in_plane_bond_and_face_shortest_repeat_degrees": 25.2, "k_mesh": [5, 2, 1], "electron_barrier_with_HSE06_edges_eV": 5.47, "ceramic_HSE06_gap_on_its_mesh_eV": 11.8, "barrier_range_over_the_middle_atoms_eV": 0.24, "barrier_definition": "The bulk's HSE06 conduction edge, lined up on the electrostatic potential at the slab's middle atoms, less the slab's r²SCAN+rVV10 Fermi level. The range is the span of those atoms' line-ups. That span is between single sites of a thin, relaxed slab, and isn't the mean's error. In 173 test designs the innermost atoms alone moved the mean by at most about 0.25 eV.", "bulk_HSE06_and_r2SCAN_edges_seconds_on_16_CPUs": 9, "structure_relaxed_by_PET_MAD": {"cell_angstrom": [[-5.619, 0.0, 0.0], [-2.81, -11.92, 0.0], [0.0, 0.0, 25.344]], "elements": ["F", "F", "F", "F", "F", "F", "Li", "Li", "Li", "Li", "Li", "Li", "F", "F", "F", "F", "F", "F", "Li", "Li", "Li", "Li", "Li", "Li", "F", "F", "F", "F", "F", "F", "Li", "Li", "Li", "Li", "Li", "Li", "F", "F", "F", "F", "F", "F", "Li", "Li", "Li", "Li", "Li", "Li", "F", "F", "F", "F", "F", "F", "Li", "Li", "Li", "Li", "Li", "Li", "F", "F", "F", "F", "F", "F", "Li", "Li", "Li", "Li", "Li", "Li", "Ni", "Ni", "Ni", "Ni", "Ni", "Ni", "Ni", "Ni", "Ni", "Ni", "Ni", "Ni", "Ni", "Ni", "Ni", "Ni", "Ni", "Ni", "Ni", "Ni", "Ni", "Ni", "Ni", "Ni", "Ni", "Ni", "Ni", "Ni", "Ni", "Ni", "Ni", "Ni", "Ni", "Ni", "Ni", "Ni", "Ni", "Ni", "Ni", "Ni", "Ni", "Ni", "Ni", "Ni"], "positions_angstrom": [[-5.622, -5.959, 5.5], [-5.622, -1.986, 5.5], [-2.813, -5.959, 5.5], [-2.813, -1.986, 5.5], [-5.622, -9.932, 5.5], [-2.813, -9.932, 5.5], [-5.62, -7.953, 5.62], [-5.62, -3.98, 5.62], [-2.81, -7.953, 5.62], [-2.81, -3.98, 5.62], [-2.81, -0.006, 5.62], [-5.62, -0.006, 5.62], [-4.217, -7.945, 6.854], [-4.217, -3.972, 6.854], [-7.026, -7.945, 6.854], [-1.407, -3.972, 6.854], [-4.217, -11.918, 6.854], [-7.026, -11.918, 6.854], [-4.218, -5.962, 6.802], [-4.218, -1.989, 6.802], [-1.409, -5.962, 6.802], [-1.409, -1.989, 6.802], [-4.218, -9.935, 6.802], [-7.028, -9.935, 6.802], [-5.619, -5.96, 8.314], [-5.619, -1.987, 8.314], [-2.81, -5.96, 8.314], [-2.81, -1.987, 8.314], [-5.619, -9.933, 8.314], [-2.81, -9.933, 8.314], [-5.619, -7.946, 8.314], [-5.619, -3.973, 8.314], [-2.81, -7.946, 8.314], [-2.81, -3.973, 8.314], [-2.81, 0.0, 8.314], [0.0, 0.0, 8.314], [-4.196, -7.959, 9.725], [-4.234, -3.957, 9.729], [-7.007, -7.949, 9.719], [-1.423, -3.967, 9.724], [-1.405, 0.003, 9.763], [-4.213, -0.005, 9.762], [-4.215, -5.961, 9.642], [-4.22, -1.979, 9.663], [-1.405, -5.96, 9.63], [-1.41, -1.98, 9.672], [-4.209, -9.941, 9.662], [-7.017, -9.94, 9.669], [-5.605, -5.958, 11.105], [-5.694, -1.989, 11.204], [-2.832, -5.957, 11.104], [-2.853, -2.007, 11.198], [-5.573, -9.911, 11.189], [-2.735, -9.928, 11.194], [-5.558, -7.936, 11.143], [-5.68, -3.986, 11.142], [-2.749, -7.937, 11.137], [-2.874, -3.986, 11.145], [-2.804, 0.001, 11.217], [0.003, 0.001, 11.236], [-4.058, -7.93, 12.535], [-4.378, -3.984, 12.549], [-6.904, -7.841, 12.509], [-1.536, -4.089, 12.52], [-4.228, -11.817, 12.61], [-6.997, -12.001, 12.606], [-4.219, -5.965, 12.36], [-4.288, -2.052, 12.446], [-1.412, -5.97, 12.306], [-1.481, -2.11, 12.458], [-4.137, -9.854, 12.437], [-6.944, -9.818, 12.446], [-7.525, -4.832, 14.669], [-5.102, -3.757, 14.634], [-8.476, -2.634, 14.817], [-8.883, -8.126, 14.638], [-6.458, -7.041, 14.688], [-9.804, -5.942, 14.871], [-10.012, -11.383, 14.612], [-7.784, -10.248, 14.838], [-11.14, -9.248, 14.813], [-9.022, -13.56, 14.834], [-12.408, -12.419, 14.614], [-9.151, -4.3, 16.415], [-6.822, -3.25, 16.4], [-4.543, -2.132, 16.401], [-10.458, -7.584, 16.416], [-8.119, -6.474, 16.38], [-5.871, -5.407, 16.386], [-11.72, -10.843, 16.401], [-9.455, -9.755, 16.4], [-7.173, -8.634, 16.401], [-10.706, -12.96, 16.401], [-8.404, -11.904, 16.414], [-7.508, -4.86, 18.111], [-5.209, -3.776, 18.111], [-8.53, -2.692, 18.111], [-8.785, -8.11, 18.111], [-6.486, -7.027, 18.111], [-9.807, -5.943, 18.111], [-10.062, -11.361, 18.111], [-7.763, -10.278, 18.111], [-11.084, -9.194, 18.111], [-9.04, -13.528, 18.111], [-12.361, -12.445, 18.111], [-9.168, -4.318, 19.844], [-6.87, -3.234, 19.844], [-4.571, -2.151, 19.844], [-10.445, -7.569, 19.844], [-8.147, -6.485, 19.844], [-5.848, -5.401, 19.844], [-11.722, -10.82, 19.844], [-9.424, -9.736, 19.844], [-7.125, -8.652, 19.844], [-10.701, -12.987, 19.844], [-8.402, -11.903, 19.844]]}, "structure_relaxed_by_DFT": {"cell_angstrom": [[-5.619, 0.0, 0.0], [-2.81, -11.92, 0.0], [0.0, 0.0, 25.344]], "elements": ["F", "F", "F", "F", "F", "F", "Li", "Li", "Li", "Li", "Li", "Li", "F", "F", "F", "F", "F", "F", "Li", "Li", "Li", "Li", "Li", "Li", "F", "F", "F", "F", "F", "F", "Li", "Li", "Li", "Li", "Li", "Li", "F", "F", "F", "F", "F", "F", "Li", "Li", "Li", "Li", "Li", "Li", "F", "F", "F", "F", "F", "F", "Li", "Li", "Li", "Li", "Li", "Li", "F", "F", "F", "F", "F", "F", "Li", "Li", "Li", "Li", "Li", "Li", "Ni", "Ni", "Ni", "Ni", "Ni", "Ni", "Ni", "Ni", "Ni", "Ni", "Ni", "Ni", "Ni", "Ni", "Ni", "Ni", "Ni", "Ni", "Ni", "Ni", "Ni", "Ni", "Ni", "Ni", "Ni", "Ni", "Ni", "Ni", "Ni", "Ni", "Ni", "Ni", "Ni", "Ni", "Ni", "Ni", "Ni", "Ni", "Ni", "Ni", "Ni", "Ni", "Ni", "Ni"], "positions_angstrom": [[-5.622, -5.959, 5.5], [-5.622, -1.986, 5.5], [-2.813, -5.959, 5.5], [-2.813, -1.986, 5.5], [-5.622, -9.932, 5.5], [-2.813, -9.932, 5.5], [-5.62, -7.953, 5.62], [-5.62, -3.98, 5.62], [-2.81, -7.953, 5.62], [-2.81, -3.98, 5.62], [-2.81, -0.006, 5.62], [-5.62, -0.006, 5.62], [-4.217, -7.945, 6.854], [-4.217, -3.972, 6.854], [-7.026, -7.945, 6.854], [-1.407, -3.972, 6.854], [-4.217, -11.918, 6.854], [-7.026, -11.918, 6.854], [-4.218, -5.962, 6.802], [-4.218, -1.989, 6.802], [-1.409, -5.962, 6.802], [-1.409, -1.989, 6.802], [-4.218, -9.935, 6.802], [-7.028, -9.935, 6.802], [-5.619, -5.96, 8.314], [-5.619, -1.987, 8.314], [-2.81, -5.96, 8.314], [-2.81, -1.987, 8.314], [-5.619, -9.933, 8.314], [-2.81, -9.933, 8.314], [-5.619, -7.946, 8.314], [-5.619, -3.973, 8.314], [-2.81, -7.946, 8.314], [-2.81, -3.973, 8.314], [-2.81, 0.0, 8.314], [0.0, 0.0, 8.314], [-4.195, -7.953, 9.698], [-4.23, -3.962, 9.7], [-7.005, -7.944, 9.694], [-1.419, -3.972, 9.695], [-1.404, 0.005, 9.719], [-4.21, -0.002, 9.718], [-4.213, -5.958, 9.656], [-4.224, -1.98, 9.675], [-1.404, -5.957, 9.647], [-1.416, -1.98, 9.681], [-4.2, -9.936, 9.675], [-7.008, -9.937, 9.68], [-5.596, -5.955, 11.084], [-5.683, -1.986, 11.147], [-2.827, -5.954, 11.083], [-2.841, -2.006, 11.146], [-5.578, -9.906, 11.143], [-2.736, -9.926, 11.144], [-5.538, -7.933, 11.152], [-5.696, -3.977, 11.139], [-2.724, -7.935, 11.135], [-2.883, -3.979, 11.154], [-2.802, 0.004, 11.185], [0.006, 0.004, 11.205], [-4.039, -7.948, 12.486], [-4.381, -3.956, 12.497], [-6.892, -7.835, 12.478], [-1.527, -4.075, 12.479], [-4.228, -11.836, 12.517], [-6.993, -11.987, 12.514], [-4.213, -5.958, 12.386], [-4.28, -2.023, 12.422], [-1.403, -5.957, 12.312], [-1.471, -2.057, 12.452], [-4.136, -9.882, 12.418], [-6.945, -9.856, 12.449], [-7.543, -4.847, 14.637], [-5.053, -3.724, 14.558], [-8.483, -2.627, 14.815], [-8.951, -8.166, 14.558], [-6.461, -7.038, 14.644], [-9.808, -5.945, 14.872], [-10.008, -11.378, 14.581], [-7.791, -10.253, 14.841], [-11.143, -9.261, 14.812], [-9.025, -13.558, 14.838], [-12.43, -12.433, 14.579], [-9.149, -4.3, 16.409], [-6.821, -3.254, 16.386], [-4.548, -2.141, 16.394], [-10.472, -7.589, 16.409], [-8.12, -6.474, 16.362], [-5.881, -5.413, 16.356], [-11.727, -10.846, 16.396], [-9.458, -9.75, 16.395], [-7.184, -8.635, 16.387], [-10.707, -12.963, 16.397], [-8.408, -11.905, 16.412], [-7.513, -4.861, 18.135], [-5.214, -3.778, 18.135], [-8.534, -2.694, 18.135], [-8.79, -8.112, 18.135], [-6.491, -7.028, 18.135], [-9.812, -5.945, 18.135], [-10.067, -11.363, 18.135], [-7.768, -10.279, 18.135], [-11.088, -9.196, 18.135], [-9.045, -13.53, 18.135], [-12.366, -12.446, 18.135], [-9.173, -4.319, 19.868], [-6.874, -3.236, 19.868], [-4.576, -2.152, 19.868], [-10.45, -7.57, 19.868], [-8.151, -6.486, 19.868], [-5.853, -5.403, 19.868], [-11.727, -10.821, 19.868], [-9.428, -9.737, 19.868], [-7.13, -8.654, 19.868], [-10.706, -12.988, 19.868], [-8.407, -11.905, 19.868]]}, "run_times": ["search of a film's placings with PET-MAD (116 atoms): 97 s on 16 vCPUs (AMD EPYC).", "r²SCAN+rVV10 relaxation of a slab (116 atoms): 1,301 s on 60 vCPUs (AMD EPYC).", "r²SCAN+rVV10 relaxation of a slab, 4 runs (44 to 72 atoms): 85 to 563 s each on 16 vCPUs (AMD EPYC, Intel Xeon).", "r²SCAN+rVV10 levels of a slab (116 atoms): 84 s on 60 vCPUs (AMD EPYC)."]}